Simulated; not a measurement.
{"formula": "InAl2N3", "space_group": "Cc", "property": "effective masses", "method": {"name": "r²SCAN without spin–orbit coupling or phonons, as the bare bands' conductivity masses, averaged over each edge's carriers at 300 K", "program": "The DFT code and BoltzTraP2 26.3.1", "known_error": "In our tests against HSE06 with spin–orbit coupling, r²SCAN's mean masses were 8% off for the electrons of 12 semiconductors and 13% off for the holes of nine, which were mostly too light."}, "notes": ["A carrier's mass is the harmonic mean over directions.", "The distance to the next band is the least at one k-point, among the states within 0.1 eV of the edge.", "Coordinates of k are in the reciprocal axes of the conventional cell.", "The remaining notes are on the crystal's structure and ground state.", "The gap in r²SCAN is typically 20 to 30% too narrow, by our tests."], "values": {"electron_mass_mₑ": 0.26, "electron_masses_by_direction_mₑ": {"at 12° from the normal to the bc plane": 0.25, "along b": 0.26, "at 12° from c": 0.27}, "electron_density_of_states_mass_mₑ": 0.25, "effective_density_of_conduction_states_at_300_K_per_cm3": 3.2e+18, "conduction_bottom_at": "Γ", "distance_to_the_next_conduction_band_eV": 2.73, "hole_mass_mₑ": 1.7, "hole_masses_by_direction_mₑ": {"at 5° from [101]": 0.75, "at 5° from [10−1]": 2.8, "along b": 11}, "hole_density_of_states_mass_mₑ": 3.7, "effective_density_of_valence_states_at_300_K_per_cm3": 1.8e+20, "valence_top_at": "zone-boundary point k = (0, 1, 0)", "distance_to_the_next_valence_band_eV": 0.04}, "structure": {"cell": {"a": 5.59, "b": 9.73, "c": 5.554, "beta": 108.9}, "sites": [["In", "4a", 0, 0.0875, 0], ["Al", "4a", 0.0003, 0.4175, 0.9971], ["Al", "4a", 0.4979, 0.2444, 0.9965], ["N", "4a", 0.3524, 0.3987, 0.0962], ["N", "4a", 0.3589, 0.2309, 0.6312], ["N", "4a", 0.407, 0.0811, 0.1343]], "relaxed_in": "r²SCAN", "starting_structure": "a calculated one from the Alexandria database"}, "ground_state": {"method": "r²SCAN", "program": "dft", "energy_above_hull_meV_per_atom": 50, "magnetic_order": "none"}, "notes_on_the_results": {"notes": ["The remaining notes are on the crystal's structure and ground state.", "Another structure of this formula, one from the Materials Project in space group Cmc2_1, lies 42 meV per atom below the crystal."]}, "run_times": {"this_property": ["r²SCAN single point with band energies, 5 runs (12 atoms, 4×4×4 k-mesh): from 7 s (bands at 125 k-points) to 15 s (bands at 293 k-points) on 16 vCPUs (AMD EPYC), summing to 54 s.", "r²SCAN single point with band energies (12 atoms, 4×4×4 k-mesh, bands at 1 k-point): 8 s on 4 vCPUs (AMD EPYC).", "BoltzTraP2, band interpolation and Boltzmann transport (12 atoms, 5 bands, 652 irreducible k-points): 6 s on 4 vCPUs (AMD EPYC).", "Together these used 15 vCPU-minutes."]}}